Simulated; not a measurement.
{"formula": "Sc2O3", "space_group": "Ia-3", "property": "a dopant's or impurity's charge states, levels and formation energy", "of": {"defect": "interstitial Ag"}, "series": ["Guests between the atoms in Sc2O3 (Ia-3)", "Ag between the atoms in different crystals"], "results": {"r²SCAN": {"method": {"name": "r²SCAN supercell at one k-point, searched from several starting structures in PBEsol, corrected for its size, and set against HSE06's band edges, with the energies of the states that are stable or nearly so from a larger supercell of 160 atoms", "program": "VASP 6.6.1 for the supercells and the alignment of the band edges, and our DFT code for the host's permittivities, gap in HSE06 and competing phases, with our own scripts for the search, the relaxations and the size correction", "known_error": "As it's run here, against 10 measured levels of interstitials (all in Si or Ge), this method was 0.08 eV off on average, or 7% of the gap (18% at worst), where guessing mid-gap is 27% off. Any that it didn't find in the gap (2) count as at its edge. That passed our mark. As it's run here, against 33 measured levels of 4d and 5d metals on a site (21 in Si or Ge), this method was 0.18 eV off on average, or 14% of the gap (35% at worst), and mostly too high, where guessing mid-gap is 26% off. Any that it didn't find in the gap (5) count as at its edge. That passed our mark. The tests of the method as it's run here weren't blind: the calculation, and our rules for which values count, were refined after results on those cases had been seen, though nothing was fitted to them. Formation energies were checked only for 8 interstitial 3d metals in Si, and were 0.43 eV (16%) from measured ones on average, and mostly too low.", "formation_energies": "They are VASP's, all lowered by 0.16 eV, which is our DFT code's difference from it on single points at a charge of +1, each with its own elements. That is because VASP's PAW files here are lighter."}, "values": {"host_band_gap_in_HSE06_eV": 5.69, "stable_charges": [3, 2, 1, -1], "further_charges_may_be_stable": true, "transition_levels": [{"charges": "+3/+2", "above_valence_band_eV": 0.8, "below_conduction_band_eV": 4.9}, {"charges": "+2/+1", "above_valence_band_eV": 1.17, "below_conduction_band_eV": 4.52}, {"charges": "+1/-1", "above_valence_band_eV": 4.56, "below_conduction_band_eV": 1.14}], "formation_energy_with_fermi_level_at_valence_band_top_eV": {"+3": -0.35, "+2": 0.45, "+1": 1.62, "0": 6.37, "-1": 10.73}, "formation_energy_with_fermi_level_in_mid_gap_eV": 4.47, "growth_for_these_energies": {"favours_the_defect": "most", "chemical_potentials_from_elements_at_0_K_eV": {"Ag": 0.0}, "in_equilibrium_with": ["elemental Ag"]}, "unpaired_electrons": {"+3": 2, "+2": 1, "+1": 0, "-1": 0}, "capture_of_a_carrier": {"charge_before": -1, "captures": "hole", "zero_phonon_line_eV": 4.37, "relaxation_energy_eV": 1.7, "mean_phonon_energy_meV": null, "huang_rhys_factor": null, "classical_barrier_to_nonradiative_capture_eV": null, "emission_peak_if_radiative_eV": 2.67, "emission_width_at_300_K_eV": null}}, "bader_charges": {"method": "Bader's partition of r²SCAN's density in our DFT code, on VASP's structures and spins, in units of e. They are usually much smaller than formal charges.", "by_the_cell's_charge": {"+3": {"guest": 1.0, "nearest_neighbours": [{"element": "Sc", "count": 4, "mean_charge": 2.06, "in_the_perfect_crystal": 2.1}, {"element": "O", "count": 6, "mean_charge": -1.26, "in_the_perfect_crystal": -1.4}]}, "+2": {"guest": 0.82, "nearest_neighbours": [{"element": "Sc", "count": 4, "mean_charge": 2.05, "in_the_perfect_crystal": 2.1}, {"element": "O", "count": 6, "mean_charge": -1.32, "in_the_perfect_crystal": -1.4}]}, "+1": {"guest": 0.57, "nearest_neighbours": [{"element": "Sc", "count": 4, "mean_charge": 2.04, "in_the_perfect_crystal": 2.1}, {"element": "O", "count": 6, "mean_charge": -1.36, "in_the_perfect_crystal": -1.4}]}, "−1": {"guest": -0.38, "nearest_neighbours": [{"element": "Sc", "count": 2, "mean_charge": 1.93, "in_the_perfect_crystal": 2.1}, {"element": "O", "count": 2, "mean_charge": -1.35, "in_the_perfect_crystal": -1.4}]}}}, "second_code": {"method": "Our DFT code repeated the stable states in r²SCAN as single points on VASP's structures and spins, with its own PAW files and its own energies of the elements. It then searched each for a lower electronic state, with the spin free and the atoms held. The structures, the band edges, any change in a larger supercell and any hydrogen-like estimate are taken from the first calculation, so those aren't checked.", "levels_above_valence_band": {"(+3/+2)": {"VASP_eV": 0.8, "dft_eV": 0.8, "difference_as_percent_of_the_gap": 0.0}, "(+2/+1)": {"VASP_eV": 1.17, "dft_eV": 1.17, "difference_as_percent_of_the_gap": 0.1}, "(+1/−1)": {"VASP_eV": 4.56, "dft_eV": 4.53, "difference_as_percent_of_the_gap": -0.4}}, "formation_energy_from_the_elements_in_mid_gap": {"VASP_eV": 4.62, "dft_eV": 4.47, "difference_as_percent": -3.4}, "search_by_charge": {"+3": "It found no state more than 0.05 eV lower.", "+2": "It found no state more than 0.05 eV lower.", "+1": "It found no state more than 0.05 eV lower.", "−1": "It found no state more than 0.05 eV lower."}}, "g0w0": {"method": "Our DFT code ran G₀W₀ from r²SCAN, without spin–orbit coupling, on the host's own cell, with a k-mesh of 2×2×2, and on the defect's closed shells, with the supercell's 80 sites and one k-point. A closed shell's quasiparticle gives the level with the atoms held, and our own code corrects that for the cell's size, taking its charge as a point. VASP's energy of the relaxation that follows is added where an electron leaves, and subtracted where one arrives. A level that takes several electrons at once is the mean of its steps. These levels weren't converged in the cell's size or checked against measurements, and a d or f level can depend strongly on the functional from which G₀W₀ starts.", "host's_gap_eV": 6.34, "levels": {"(+2/+1)": {"r²SCAN's_level_as_percent_of_HSE06's_gap": 21, "G₀W₀'s_level_above_its_valence_band_eV": 1.06, "as_percent_of_its_gap": 17, "steps": [{"from_charge": 1, "to_charge": 2, "G₀W₀'s_level_with_the_atoms_held_eV": 0.39, "r²SCAN's_relaxation_energy_eV": 0.65, "change_in_a_larger_supercell_eV": 0.02}]}, "(+1/−1)": {"r²SCAN's_level_as_percent_of_HSE06's_gap": 80, "G₀W₀'s_level_above_its_valence_band_eV": 5.06, "as_percent_of_its_gap": 80, "steps": [{"from_charge": 1, "to_charge": 0, "G₀W₀'s_level_with_the_atoms_held_eV": 6.14, "r²SCAN's_relaxation_energy_eV": 0.61, "change_in_a_larger_supercell_eV": -0.01}, {"from_charge": -1, "to_charge": 0, "G₀W₀'s_level_with_the_atoms_held_eV": 2.98, "r²SCAN's_relaxation_energy_eV": 1.7, "change_in_a_larger_supercell_eV": -0.07}]}}}}, "HSE06": {"method": {"name": "HSE06 supercell at one k-point, with the atoms relaxed from where r²SCAN left them after a search in PBEsol, and corrected for its size, with r²SCAN's changes of energy in a larger supercell of 160 atoms", "program": "Our DFT code, after the semilocal runs in VASP 6.6.1, with our own scripts for the search, the relaxations and the size correction", "known_error": "As it's run here, against 9 measured levels of interstitials (all in Si or Ge), this method was 0.13 eV off on average, or 12% of the gap (28% at worst), where guessing mid-gap is 26% off. Any that it didn't find in the gap (2) count as at its edge. That missed our pass mark, since it lacked over a fifth of the levels. It gave no value for 1 more. As it's run here, against 33 measured levels of 4d and 5d metals on a site (21 in Si or Ge), this method was 0.12 eV off on average, or 10% of the gap (32% at worst), and mostly too high, where guessing mid-gap is 26% off. Any that it didn't find in the gap (6) count as at its edge. That passed our mark. The tests of the method as it's run here weren't blind: the calculation, and our rules for which values count, were refined after results on those cases had been seen, though nothing was fitted to them."}, "values": {"host_band_gap_eV": 5.71, "stable_charges": [3, 2, 1, -1], "further_charges_may_be_stable": true, "transition_levels": [{"charges": "+3/+2", "above_valence_band_eV": 0.63, "below_conduction_band_eV": 5.08}, {"charges": "+2/+1", "above_valence_band_eV": 1.01, "below_conduction_band_eV": 4.71}, {"charges": "+1/-1", "above_valence_band_eV": 4.67, "below_conduction_band_eV": 1.04}]}}, "DD-RSH-CAM": {"method": {"name": "DD-RSH-CAM supercell at one k-point, with the atoms relaxed from where r²SCAN left them after a search in PBEsol, and corrected for its size, with r²SCAN's changes of energy in a larger supercell of 160 atoms", "program": "Our DFT code, after the semilocal runs in VASP 6.6.1, with our own scripts for the search, the relaxations and the size correction", "known_error": "As it's run here, against 9 measured levels of interstitials (all in Si or Ge), this method was 0.23 eV off on average, or 20% of the gap (54% at worst), and mostly too high, where guessing mid-gap is 26% off. Any that it didn't find in the gap (2) count as at its edge. That missed our pass mark, since it lacked over a fifth of the levels. It gave no value for 1 more. As it's run here, against 31 measured levels of 4d and 5d metals on a site (21 in Si or Ge), this method was 0.17 eV off on average, or 13% of the gap (32% at worst), and mostly too high, where guessing mid-gap is 25% off. Any that it didn't find in the gap (6) count as at its edge. That passed our mark. It gave no value for 2 more. The tests of the method as it's run here weren't blind: the calculation, and our rules for which values count, were refined after results on those cases had been seen, though nothing was fitted to them."}, "values": {"host_band_gap_eV": 7.28, "stable_charges": [3, 2, 1, -1], "further_charges_may_be_stable": true, "transition_levels": [{"charges": "+3/+2", "above_valence_band_eV": 1.29, "below_conduction_band_eV": 5.99}, {"charges": "+2/+1", "above_valence_band_eV": 1.62, "below_conduction_band_eV": 5.66}, {"charges": "+1/-1", "above_valence_band_eV": 5.61, "below_conduction_band_eV": 1.66}]}}}, "agreement": "The functionals r²SCAN, HSE06 and DD-RSH-CAM agree that this defect can turn positive (a donor level) or negative (an acceptor level), and that it is stable at a charge of +3, +2, +1 and −1. A level counts here however deep it is, and needn't dope the crystal. Further charges may be stable in each. Of the levels that can be compared, (+3/+2) differs most: r²SCAN, HSE06 and DD-RSH-CAM put it 14%, 11% and 18% of the way up their gaps, and differ by 7% of the gap. These results aren't independent: the hybrids start from r²SCAN's structures and spins, or from each other's, and try no other charge, and r²SCAN takes HSE06's band edges.", "formation_energy_from_the_elements_in_mid_gap": {"about": "The guest comes from its element at 0 K, and any atom that it replaces returns to its own, so no compound limits their chemical potentials. The Fermi level is in the middle of HSE06's gap, and each method has its own lowest charge there. The elements have r²SCAN's structures and magnetic orders in each method, but for weak moments and moves worth under 0.05 eV, and any change that r²SCAN found in a larger supercell is added in each. Unless it's noted otherwise, the r²SCAN and rev-vdW-DF2 values are VASP's, shifted by our DFT code's difference from it on single points in r²SCAN. The HSE06 value comes from the same code and supercells as its levels, with no dispersion forces. The rev-vdW-DF2 value comes from single points in VASP on r²SCAN's structures and spins, at each charge within 0.5 eV of the lowest in r²SCAN. HSE06's and rev-vdW-DF2's formation energies haven't been checked against measurements.", "r²SCAN": {"program": "VASP, shifted towards our DFT code", "charge": 1, "energy_eV": 4.47}, "HSE06": {"program": "our DFT code", "charge": 1, "energy_eV": 4.58, "by_charge_with_fermi_level_at_valence_band_top_eV": {"+3": 0.08, "+2": 0.71, "+1": 1.72, "−1": 11.07}}, "rev-vdW-DF2": {"program": "VASP, shifted towards our DFT code", "charge": 1, "energy_eV": 4.45}, "agreement": {"on_the_sign": "they agree", "spread_eV": 0.13, "spread_as_percent_of_the_mean_size": 3}}, "explaining_quantities": {"about": "These are for the first supercell, and the charges that came out stable, except those whose energy is only an estimate. Each functional relaxes from the last one's structure, and stops once it's predicted to gain under 8 meV more (16 in r²SCAN, after its first step), so distances may be a few hundredths of an Å off its own minimum, or still the last one's. One k-point can split bonds that should be equal, by as much as 6% for a soft centre in a narrow gap, and so a splitting of that size doesn't show a real distortion. A guest's move off its site may be false too. Orbitals are Kohn–Sham ones at the supercell's one k-point, which misses the band edges, and count from that functional's own valence-band top with no correction for the cell's charge, so they aren't transition levels. The nearest atoms needn't all be bonded.", "host_band_edges_on_r²SCAN's_structure_with_the_mean_potentials_aligned": {"r²SCAN": {"valence_band_top_eV": 0.0, "conduction_band_bottom_eV": 4.45}, "HSE06": {"valence_band_top_eV": -0.68, "conduction_band_bottom_eV": 5.02}}, "host_static_permittivity_in_r²SCAN_principal_values": [15.6, 15.6, 15.6], "r²SCAN": {"moments_and_shares": "within VASP's atomic spheres", "by_charge": {"+3": {"no_atom_moved_in_this_functional": true, "nearest_atoms_Å": {"O": [2.16, 2.16, 2.17, 2.21, 2.21, 2.22], "Sc": [2.6, 2.6, 2.6, 2.6]}, "largest_move_of_a_host_atom_Å": 0.45, "the_cell's_moment_μB": 2, "moment_on_the_guest_μB": 0.57, "highest_filled_orbital": {"eV": -0.17, "percent_on_the_guest": 13}, "lowest_empty_orbital": {"eV": 0.68, "percent_on_the_guest": 36}}, "+2": {"no_atom_moved_in_this_functional": true, "nearest_atoms_Å": {"O": [2.15, 2.18, 2.22, 2.28, 2.29, 2.35], "Sc": [2.55, 2.57, 2.59, 2.6]}, "largest_move_of_a_host_atom_Å": 0.4, "the_cell's_moment_μB": 1, "moment_on_the_guest_μB": 0.34, "highest_filled_orbital": {"eV": 0.48, "percent_on_the_guest": 35}, "lowest_empty_orbital": {"eV": 0.91, "percent_on_the_guest": 41}}, "+1": {"no_atom_moved_in_this_functional": true, "nearest_atoms_Å": {"O": [2.29, 2.3, 2.3, 2.32, 2.32, 2.32], "Sc": [2.53, 2.53, 2.53, 2.57]}, "largest_move_of_a_host_atom_Å": 0.29, "the_cell's_moment_μB": 0, "highest_filled_orbital": {"eV": 0.76, "percent_on_the_guest": 43}, "lowest_empty_orbital": {"eV": 4.55, "percent_on_the_guest": 5}}, "-1": {"nearest_atoms_Å": {"O": [2.22, 2.22], "Sc": [2.43, 2.43, 2.75]}, "largest_move_of_a_host_atom_Å": 2.13, "the_cell's_moment_μB": 0, "highest_filled_orbital": {"eV": 2.44, "percent_on_the_guest": 33}, "lowest_empty_orbital": {"eV": 4.56, "percent_on_the_guest": 4}}}}, "HSE06": {"moments_and_shares": "Hirshfeld's and Voronoi's, in our DFT code", "by_charge": {"+3": {"nearest_atoms_Å": {"O": [2.14, 2.14, 2.14, 2.2, 2.2, 2.2], "Sc": [2.61, 2.61, 2.61, 2.61]}, "largest_move_of_a_host_atom_Å": 0.46, "the_cell's_moment_μB": 2, "moment_on_the_guest_μB": 0.64, "highest_filled_orbital": {"eV": -0.19, "percent_on_the_guest": 0}, "lowest_empty_orbital": {"eV": 1.84, "percent_on_the_guest": 33}}, "+2": {"nearest_atoms_Å": {"O": [2.14, 2.17, 2.22, 2.28, 2.29, 2.34], "Sc": [2.55, 2.58, 2.59, 2.6]}, "largest_move_of_a_host_atom_Å": 0.41, "the_cell's_moment_μB": 1, "moment_on_the_guest_μB": 0.4, "highest_filled_orbital": {"eV": 0.48, "percent_on_the_guest": 25}, "lowest_empty_orbital": {"eV": 2.03, "percent_on_the_guest": 40}}, "+1": {"nearest_atoms_Å": {"O": [2.3, 2.31, 2.3, 2.32, 2.33, 2.33], "Sc": [2.52, 2.53, 2.53, 2.57]}, "largest_move_of_a_host_atom_Å": 0.29, "the_cell's_moment_μB": 0, "highest_filled_orbital": {"eV": 0.69, "percent_on_the_guest": 32}, "lowest_empty_orbital": {"eV": 5.81, "percent_on_the_guest": 5}}, "-1": {"nearest_atoms_Å": {"O": [2.21, 2.21], "Sc": [2.44, 2.44]}, "largest_move_of_a_host_atom_Å": 2.15, "the_cell's_moment_μB": 0, "highest_filled_orbital": {"eV": 2.96, "percent_on_the_guest": 32}, "lowest_empty_orbital": {"eV": 5.77, "percent_on_the_guest": 5}}}}, "DD-RSH-CAM": {"moments_and_shares": "Hirshfeld's and Voronoi's, in our DFT code", "by_charge": {"+3": {"nearest_atoms_Å": {"O": [2.13, 2.13, 2.14, 2.2, 2.2, 2.21], "Sc": [2.6, 2.61, 2.61, 2.61]}, "largest_move_of_a_host_atom_Å": 0.45, "the_cell's_moment_μB": 2, "moment_on_the_guest_μB": 0.62, "highest_filled_orbital": {"eV": -0.18, "percent_on_the_guest": 0}, "lowest_empty_orbital": {"eV": 3.21, "percent_on_the_guest": 34}}, "+2": {"nearest_atoms_Å": {"O": [2.12, 2.16, 2.21, 2.27, 2.29, 2.33], "Sc": [2.55, 2.57, 2.59, 2.59]}, "largest_move_of_a_host_atom_Å": 0.4, "the_cell's_moment_μB": 1, "moment_on_the_guest_μB": 0.43, "highest_filled_orbital": {"eV": 0.5, "percent_on_the_guest": 21}, "lowest_empty_orbital": {"eV": 3.45, "percent_on_the_guest": 44}}, "+1": {"nearest_atoms_Å": {"O": [2.31, 2.31, 2.31, 2.32, 2.32, 2.32], "Sc": [2.52, 2.52, 2.53, 2.56]}, "largest_move_of_a_host_atom_Å": 0.28, "the_cell's_moment_μB": 0, "highest_filled_orbital": {"eV": 0.62, "percent_on_the_guest": 28}, "lowest_empty_orbital": {"eV": 7.32, "percent_on_the_guest": 7}}, "-1": {"nearest_atoms_Å": {"O": [2.21, 2.21], "Sc": [2.45, 2.45]}, "largest_move_of_a_host_atom_Å": 2.15, "the_cell's_moment_μB": 0, "highest_filled_orbital": {"eV": 3.51, "percent_on_the_guest": 33}, "lowest_empty_orbital": {"eV": 7.18, "percent_on_the_guest": 5}}}}}, "structure": {"host": {"relaxed_in": "r²SCAN", "relaxed_by": "our DFT code", "cell": {"a": 9.834}, "sites": [["Sc", "8a", 0, 0, 0], ["Sc", "24d", 0.2859, 0, 0.25], ["O", "48e", 0.0955, 0.1415, 0.6312]], "starting_structure": "a measured one from the Crystallography Open Database"}, "defect_in_r²SCAN": {"supercell_vectors_Å": [[0.0, 0.0, -9.834], [0.0, 9.834, 0.0], [9.834, 0.0, 0.0]], "the_16_nearest_atoms_from_the_guest_by_charge_Å": {"+3": [["O", 0.04, -2.16, 0.11], ["O", 0.12, 0.04, -2.16], ["O", -2.16, 0.12, 0.05], ["O", -0.31, 2.19, 0.04], ["O", 0.04, -0.31, 2.19], ["O", 2.19, 0.04, -0.31], ["Sc", -1.4, 1.34, 1.74], ["Sc", 1.35, 1.73, -1.4], ["Sc", -1.5, -1.51, -1.51], ["Sc", 1.74, -1.4, 1.34], ["O", 2.75, 0.1, 2.38], ["O", 0.1, 2.38, 2.75], ["O", 2.38, 2.75, 0.1], ["O", -2.57, -0.29, -2.68], ["O", -2.68, -2.58, -0.29], ["O", -0.29, -2.69, -2.58]], "+2": [["O", -2.15, 0.09, 0.08], ["O", 2.16, 0.01, -0.27], ["O", 0.15, 0.03, -2.22], ["O", 0.02, -2.27, 0.19], ["O", -0.36, 2.26, 0.1], ["O", 0.04, -0.36, 2.32], ["Sc", 1.3, 1.72, -1.36], ["Sc", -1.49, -1.53, -1.43], ["Sc", -1.37, 1.3, 1.77], ["Sc", 1.66, -1.43, 1.39], ["O", 2.36, 2.71, 0.14], ["O", 2.73, 0.06, 2.41], ["O", 0.09, 2.35, 2.8], ["O", -2.58, -0.34, -2.63], ["O", -0.31, -2.71, -2.53], ["Sc", -1.27, 1.2, -3.33]], "+1": [["O", 0.0, -0.44, 2.25], ["O", 2.25, 0.0, -0.44], ["O", -0.43, 2.26, 0.0], ["O", 0.09, -0.01, -2.32], ["O", -2.32, 0.1, -0.02], ["O", -0.01, -2.32, 0.1], ["Sc", 1.64, -1.46, 1.25], ["Sc", 1.25, 1.64, -1.46], ["Sc", -1.46, 1.26, 1.63], ["Sc", -1.48, -1.48, -1.49], ["O", 2.68, 0.04, 2.3], ["O", 0.03, 2.3, 2.68], ["O", 2.3, 2.69, 0.03], ["O", -0.38, -2.73, -2.62], ["O", -2.73, -2.62, -0.38], ["O", -2.62, -0.37, -2.74]], "-1": [["O", -1.06, -1.93, 0.27], ["O", -1.07, -0.08, -1.95], ["Sc", 0.64, 2.06, -1.12], ["Sc", 0.57, -1.05, 2.11], ["Sc", 2.5, -0.84, -0.78], ["O", -0.68, 2.71, 0.37], ["Sc", -2.58, -0.91, -0.78], ["O", 1.8, -2.08, 0.81], ["O", 1.79, 0.57, -2.23], ["O", -0.99, 0.38, 2.73], ["O", 1.33, -2.19, -1.95], ["O", 1.84, 2.64, 0.32], ["Sc", -2.02, 1.93, 1.71], ["O", -3.16, 0.43, 0.78], ["Sc", 0.36, -3.28, -0.42], ["Sc", 0.38, -0.79, -3.22]]}}}, "notes": {"on all the methods": ["Charges from +3 to −1 were calculated, in a supercell of 80 atoms whose images lie 9.8 Å apart. There, at one mean-value k-point, away from Γ, VASP relaxed 148 defect structures with PBEsol, and then, with r²SCAN, the best at each charge that the defect held. A relaxation stops, often at its first step in the second functional, once it is predicted to gain under 4 meV more in the first or 8 meV in the second (16 after its first step), and that gain is counted. One that runs out of steps may have up to 50 meV left. The size correction (after Kumagai and Oba) uses a static permittivity of 15.6. Of the structures in PBEsol, 120 began from random places, at charges of +3, +2, +1, 0 and −1, and one of these came to no usable end. An earlier best structure at each such charge was also relaxed further in PBEsol, towards a tolerance of 0.2 meV. Where PBEsol left other forms near the best there, the lowest few were relaxed in r²SCAN too. Last, one in PBEsol began from the best structure of a nearby charge. That stage, with its finds carried to nearby charges, lowered the first supercell's own state by 0.24 eV at 0 and 0.54 eV at −1.", "No charge more positive than +3 was calculated, though it may reach one, so a level may be missing, and the formation energy too high.", "Only its likeliest places and some random ones were calculated, so a lower one may have been missed.", "A guest that takes a host atom's site, and leaves that atom between the others, can count as this defect too, but the search often misses such forms. The values aren't compared with those of the two as separate defects, which may cost less.", "At a charge of −1 it has pushed one O so far that it may have taken that atom's site, and left that atom as the interstitial. The two may then cost less apart.", "Only the nearest neighbours are listed, so longer bonds may be left out.", "Every value leaves out spin–orbit coupling, which in r²SCAN hardly changes the host's gap.", "The host was relaxed with its symmetry kept. On a coarser k-mesh that both codes took, VASP's gap with the supercell's PAW files differs from our DFT code's in HSE06 by −0.010 eV (−0.2%), and in DD-RSH-CAM by +0.015 eV (+0.2%).", "DD-RSH-CAM's share of exact exchange comes from the electronic permittivity in r²SCAN, and wasn't made self-consistent. Fitted to the screening in the random-phase approximation on r²SCAN's bands, its inverse range is 1.45 Å⁻¹.", "The search can still miss a lower structure. In 91 settled defects of a random sample, twelve further random starting structures at each charge that they held lowered the least energy at some Fermi level by over 0.1 eV in 11, in r²SCAN's first supercell. The median of those falls was 0.4 eV (17% of the gap), and the largest 1.9 eV. Counting unstable charges too, 27 of 424 states fell by over 0.1 eV. This record's search had one more round than was tested there, and how often that still misses a structure wasn't measured.", "At a charge of 0, the search's last stage replaced its earlier state, for a gain of under 0.5 eV. That earlier state could still be the lower in a larger supercell or a hybrid.", "To scale any error here, 0.1 eV is 1.8% of this crystal's gap in HSE06. The tests and other runs of ours that the methods' notes cite mostly used earlier builds of the programs."], "on r²SCAN": ["Aligned by the mean electrostatic potential, HSE06's valence-band top lies 0.68 eV below r²SCAN's, and its conduction-band bottom 0.57 eV above r²SCAN's, whose gap is 4.45 eV with the supercell's settings. Unless it is said below, a deep level stays put while those edges move, so its depth changes by that edge's shift.", "With r²SCAN, VASP also relaxed the states that are stable or nearly so in a larger supercell, of 160 atoms whose images lie 13.9 Å apart, and corrected them likewise. That changed their energies by −0.07 eV at +3, −0.04 eV at +2, −0.02 eV at +1, −0.03 eV at 0, −0.04 eV at 0 with the electron trapped and −0.10 eV at −1. The results include those changes, while the structures and the relaxation that follows a capture are the first cell's. Any other charge takes the change of the nearest one that was repeated without a trapped carrier. Counting from the valence-band top, the first cell alone gave (+3/+2) at 0.76 eV; (+2/+1) at 1.15 eV; (+1/−1) at 4.60 eV.", "The level (+1/−1) takes more than one electron at once (negative U), and there the charge 0 lies 0.19 eV higher.", "At a charge of +1, it has 6 O at 2.29 to 2.32 Å and 4 Sc at 2.53 to 2.57 Å. At a charge of +2, with one unpaired electron and 68% of the atoms' spin on one Ag and two O, it has 6 O at 2.15 to 2.35 Å and 4 Sc at 2.55 to 2.60 Å. At a charge of +3, with two unpaired electrons, it has 6 O at 2.16 to 2.22 Å and 4 Sc at 2.60 Å. At a charge of −1, it has 2 O at 2.22 Å and 2 Sc at 2.43 Å, and one O atom has moved 2.1 Å away from it.", "At a charge of −1 the defect can capture a hole from the valence-band top, which frees 4.37 eV. The atoms then rearrange, by 13.4 amu^½ Å in mass-weighted distance, and give 1.70 eV to phonons, so the emission peaks at 2.67 eV. Of that relaxation, 0.31 eV is the correction for the cell's size, mostly for the ions' polarisation beyond it. The motion and its forces are only those within the cell. An atom moves by 1.5 Å or more, even to the nearest copy of the final structure. Any error in HSE06's gap passes into these energies. So this capture's relaxation probably includes a step from one well to another, which one pair of parabolas doesn't describe, and no phonon energy, Huang–Rhys factor, barrier or width is given. This capture is at the level (0/−1), 4.37 eV above the valence-band top and 1.33 eV below the conduction-band bottom. That isn't among the levels above, since the state at a charge of 0 misses being stable by 0.19 eV where it comes nearest. In that state, with one unpaired electron and 50% of the atoms' spin on one Sc, it has 6 O at 2.24 to 2.49 Å and 4 Sc at 2.52 to 2.65 Å. This isn't the light of a transition within Ag's own d or f shells, which wasn't calculated. The hole is taken from its band's edge, though by this method it first traps itself in this crystal, by 0.43 eV, which would lower the zero-phonon line by as much. In our tests of an earlier version of this method in GaN, emission peaks were 0.15 to 0.9 eV too low, or 4 to 26% of its gap.", "Where Ag has a partly filled d or f shell, its levels are less sure, since r²SCAN misplaces such a shell.", "With the Fermi level less than 0.12 eV above the valence-band top its energy is below zero, so it would form until it had pushed the Fermi level back.", "The size correction reaches 1.7 eV in the first supercell, so the energy at a charge of +3 is less sure. HSE06 often makes so wide a gap too narrow, by a few tenths of an eV or, in the widest, by over 2 eV, so levels may lie further from one edge or both than is given, and one just inside the true gap may be missed. The edges' error also passes into the formation energies of charged states, and of those with a shallow or localised carrier.", "The chemical potentials rest on energies at 0 K in r²SCAN, by our DFT code, of the elements, the host and any competing phases, each relaxed within its symmetry and searched for lower magnetic states in small cells. Those phases were picked from lists of known and predicted crystals by earlier calculations and learned potentials' estimates, so one may have been missed. Unmeasured cells that seem to be only the host with a little of the guest weren't counted."], "on HSE06": ["Our DFT code then relaxed the perfect cell and six of the defect's structures in HSE06, on the same lattice. The perfect cell's atoms moved by up to 0.01 Å, which gained 0.01 eV, and the defect's structures were given the same moves beforehand. The valence-band top and the gap of 5.71 eV are HSE06's by our DFT code for the crystal's own cell, whose atoms were relaxed likewise, but on a k-mesh and with its symmetry kept. That widened the gap by 0.02 eV.", "At each structure's end our DFT code searched for a lower electronic state, with the net spin free. The atoms were held in that search, so it can miss a state that is lower only once they have moved. For the states that count it found none more than 0.03 eV lower.", "With r²SCAN, VASP also relaxed the states that are stable or nearly so in a larger supercell, of 160 atoms whose images lie 13.9 Å apart, and corrected them likewise. That changed their energies by −0.07 eV at +3, −0.04 eV at +2, −0.02 eV at +1, −0.03 eV at 0 and −0.10 eV at −1. HSE06 wasn't run in that cell, and its energies at those charges are given the same changes. Any other charge takes the change of the nearest one that was repeated without a trapped carrier. Where its own electron is spread and not trapped, that state takes the change of the one without it.", "As the Fermi level rises through the gap, the defect's charge goes from +3 to +2, then +1, then −1. (+3/+2) lies 0.63 eV above the valence-band top and 5.08 eV below the conduction-band bottom. (+2/+1) lies 1.01 eV above the valence-band top and 4.71 eV below the conduction-band bottom. (+1/−1) lies 4.67 eV above the valence-band top and 1.04 eV below the conduction-band bottom. It takes more than one electron at once (negative U), and there the charge 0 lies 0.22 eV higher.", "Counting from the valence-band top, the study from r²SCAN's energies, in HSE06's gap of 5.69 eV on r²SCAN's structure, has (+3/+2) at 0.80 eV; (+2/+1) at 1.17 eV; (+1/−1) at 4.56 eV.", "At a charge of +1, it has 6 O at 2.31 Å and 4 Sc at 2.52 to 2.57 Å. At a charge of +2, with one unpaired electron and 71% of the atoms' spin on one Ag and two O, it has 6 O at 2.14 to 2.34 Å and 4 Sc at 2.55 to 2.60 Å. At a charge of +3, with two unpaired electrons and 31% of the atoms' spin on one Ag, it has 6 O at 2.14 to 2.20 Å and 4 Sc at 2.61 Å. At a charge of −1, it has 2 O at 2.21 Å and 2 Sc at 2.44 Å, and one O atom has moved 2.1 Å away from it.", "The defect's own relaxation in HSE06 gained 0.03 eV at +3, 0.01 eV at +2, 0.01 eV at +1, 0.01 eV at 0 and 0.03 eV at −1.", "The following capture's numbers are only for information, and aren't settled, since one of its two states isn't counted as stable. At a charge of −1 the defect can capture a hole from the valence-band top, which frees 4.45 eV. The atoms then rearrange, by 13.4 amu^½ Å in mass-weighted distance, and give 1.69 eV to phonons, so the emission peaks at 2.77 eV. Of that relaxation, 0.32 eV is the correction for the cell's size, mostly for the ions' polarisation beyond it. The motion and its forces are only those within the cell. An atom moves by 1.5 Å or more, even to the nearest copy of the final structure. Any error in HSE06's gap passes into these energies. So this capture's relaxation probably includes a step from one well to another, which one pair of parabolas doesn't describe, and no phonon energy, Huang–Rhys factor, barrier or width is given. This capture is at the level (0/−1), 4.45 eV above the valence-band top and 1.26 eV below the conduction-band bottom. That isn't among the levels above, since the state at a charge of 0 misses being stable by 0.22 eV where it comes nearest. In that state, with one unpaired electron and 43% of the atoms' spin on one Sc, it has 6 O at 2.25 to 2.49 Å and 4 Sc at 2.53 to 2.65 Å.", "Where Ag has a partly filled d or f shell, its levels are less sure, since its starting structures and spins come from semilocal functionals, and a hybrid too can misplace such a shell.", "HSE06 often makes so wide a gap too narrow, by a few tenths of an eV or, in the widest, by over 2 eV, so levels may lie further from one edge or both than is given, and one just inside the true gap may be missed."], "on DD-RSH-CAM": ["Our DFT code then relaxed the perfect cell and six of the defect's structures in DD-RSH-CAM, on the same lattice. The perfect cell's atoms moved by up to 0.01 Å, which gained 0.05 eV, and the defect's structures were given the same moves beforehand. The valence-band top and the gap of 7.28 eV are DD-RSH-CAM's by our DFT code for the crystal's own cell, whose atoms were relaxed likewise, but on a k-mesh and with its symmetry kept. That widened the gap by 0.05 eV. DD-RSH-CAM's share of exact exchange falls from 100% at short range to 24% at long range, which is the inverse of the crystal's electronic permittivity, and is half way between at 0.3 Å.", "At each structure's end our DFT code searched for a lower electronic state, with the net spin free. The atoms were held in that search, so it can miss a state that is lower only once they have moved. For the states that count it found none more than 0.03 eV lower.", "With r²SCAN, VASP also relaxed the states that are stable or nearly so in a larger supercell, of 160 atoms whose images lie 13.9 Å apart, and corrected them likewise. That changed their energies by −0.07 eV at +3, −0.04 eV at +2, −0.02 eV at +1, −0.03 eV at 0 and −0.10 eV at −1. DD-RSH-CAM wasn't run in that cell, and its energies at those charges are given the same changes. Any other charge takes the change of the nearest one that was repeated without a trapped carrier. Where its own electron is spread and not trapped, that state takes the change of the one without it.", "As the Fermi level rises through the gap, the defect's charge goes from +3 to +2, then +1, then −1. (+3/+2) lies 1.29 eV above the valence-band top and 5.99 eV below the conduction-band bottom. (+2/+1) lies 1.62 eV above the valence-band top and 5.66 eV below the conduction-band bottom. (+1/−1) lies 5.61 eV above the valence-band top and 1.66 eV below the conduction-band bottom. It takes more than one electron at once (negative U), and there the charge 0 lies 0.23 eV higher.", "Counting from the valence-band top, the study from r²SCAN's energies, in HSE06's gap of 5.7 eV, has (+3/+2) at 0.80 eV; (+2/+1) at 1.17 eV; (+1/−1) at 4.56 eV. That puts (+3/+2) 4.90 eV, (+2/+1) 4.52 eV and (+1/−1) 1.14 eV below HSE06's conduction-band bottom.", "At a charge of +1, it has 6 O at 2.31 Å and 4 Sc at 2.52 to 2.56 Å. At a charge of +2, with one unpaired electron and 58% of the atoms' spin on one Ag and one O, it has 6 O at 2.12 to 2.33 Å and 2 Sc at 2.56 Å. At a charge of +3, with two unpaired electrons and 65% of the atoms' spin on one Ag and three O, it has 6 O at 2.13 to 2.21 Å and 1 Sc at 2.60 Å. At a charge of −1, it has 2 O at 2.21 Å and 2 Sc at 2.45 Å, and one O atom has moved 2.2 Å away from it.", "The defect's own relaxation in DD-RSH-CAM gained 0.07 eV at +3, 0.04 eV at +2, 0.01 eV at +1, 0.02 eV at 0 and 0.07 eV at −1.", "The following capture's numbers are only for information, and aren't settled, since one of its two states isn't counted as stable. At a charge of −1 the defect can capture a hole from the valence-band top, which frees 5.38 eV. The atoms then rearrange, by 13.6 amu^½ Å in mass-weighted distance, and give 1.73 eV to phonons, so the emission peaks at 3.66 eV. Of that relaxation, 0.34 eV is the correction for the cell's size, mostly for the ions' polarisation beyond it. The motion and its forces are only those within the cell. An atom moves by 1.5 Å or more, even to the nearest copy of the final structure. Any error in DD-RSH-CAM's gap passes into these energies. So this capture's relaxation probably includes a step from one well to another, which one pair of parabolas doesn't describe, and no phonon energy, Huang–Rhys factor, barrier or width is given. This capture is at the level (0/−1), 5.38 eV above the valence-band top and 1.89 eV below the conduction-band bottom. That isn't among the levels above, since the state at a charge of 0 misses being stable by 0.23 eV where it comes nearest. In that state, with one unpaired electron and 45% of the atoms' spin on one Sc, it has 6 O at 2.25 to 2.49 Å and 4 Sc at 2.54 to 2.65 Å.", "Where Ag has a partly filled d or f shell, its levels are less sure, since its starting structures and spins come from semilocal functionals, and a hybrid too can misplace such a shell.", "In our tests on oxides of Zn, Cd or main-group metals, DD-RSH-CAM's gap was usually wider than the measured one, in nine of them by 0.7 eV on average. So this gap may be too wide, and levels may lie nearer one edge or both than is given."]}, "run_times": ["HSE06 single point, with a search for lower states, in our DFT code (80 atoms): 18 s on one H200.", "HSE06 relaxation, with a search for lower states, in our DFT code (80 atoms): 15 s on one H200.", "HSE06 band edges of the host in our DFT code (40 atoms): 44 s on 16 vCPUs (AMD EPYC).", "HSE06 relaxation of the host's own cell in our DFT code (40 atoms): 368 s on 8 vCPUs (Intel Xeon).", "HSE06 band edges of the host in our DFT code (40 atoms): 79 s on 8 vCPUs (AMD EPYC).", "HSE06 relaxation, with a search for lower states, in our DFT code, 7 runs (81 atoms): 646 to 1,424 s each on 8 vCPUs (AMD EPYC, Intel Xeon).", "DD-RSH-CAM single point, with a search for lower states, in our DFT code, 2 runs (80 to 81 atoms): 509 to 982 s each on 8 vCPUs (AMD EPYC).", "DD-RSH-CAM relaxation, with a search for lower states, in our DFT code, 8 runs (80 to 81 atoms): 453 to 4,740 s each on 8 vCPUs (AMD EPYC, Intel Xeon).", "DD-RSH-CAM band edges of the host in our DFT code, 2 runs (40 atoms): 67 to 193 s each on 16 vCPUs (AMD EPYC, Intel Xeon).", "DD-RSH-CAM relaxation of the host's own cell in our DFT code (40 atoms): 847 s on 8 vCPUs (Intel Xeon).", "HSE06 single point, with a search for lower states, in our DFT code (81 atoms): 927 s on 8 vCPUs (Intel Xeon).", "HSE06 single point of a reference in our DFT code (1 atoms): 16 s on 8 vCPUs (AMD EPYC).", "r²SCAN single point, with a search for lower states, in our DFT code, 5 runs (80 to 81 atoms): 41 to 206 s each on 8 vCPUs (AMD EPYC, Intel Xeon).", "r²SCAN single point of a reference in our DFT code (1 atoms): 4 s on 8 vCPUs (AMD EPYC).", "G₀W₀ of the host in our DFT code (40 atoms): 17 s on 16 vCPUs (AMD EPYC).", "G₀W₀ of a doped supercell in our DFT code, 2 runs (81 atoms): 309 to 315 s each on 16 vCPUs (Intel Xeon)."]}